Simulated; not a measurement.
{"formula": "C7H5NSSe", "space_group": "P2_1/c", "property": "electric field gradients and quadrupole couplings", "method": {"name": "r²SCAN+rVV10", "program": "dft", "known_error": "In our tests on 74 crystals, 83 quadrupole couplings of various elements lay typically 10% from the measured ones, and within 25% four times in five, though small ones can be far off."}, "notes": ["The gradients are for atoms at rest. Vzz is the tensor's principal value of largest size. A coupling is the size of eQVzz/h, for the isotope's tabulated quadrupole moment Q (Stone, IAEA, INDC(NDS)-0833, 2021). A site's number counts its element's sites in the structure's order.", "Our tests had no ²H, and no ¹⁴N in a molecule. Where water or a CH₃, NH₃ or NH₄ group turns, a measured coupling is an average, and can be far smaller.", "The remaining notes are on the crystal's structure and ground state.", "In a crystal of molecules, the gap in r²SCAN+rVV10 was typically 35 to 45% narrower than by G₀W₀ in our tests."], "caution": "Some of these results are doubtful; see the notes after them.", "values": {"sites": {"C1": {"Vzz_1e21_V_per_m2": 2.9, "asymmetry": 0.06}, "C2": {"Vzz_1e21_V_per_m2": 2.82, "asymmetry": 0.07}, "C3": {"Vzz_1e21_V_per_m2": 2.31, "asymmetry": 0.38}, "C4": {"Vzz_1e21_V_per_m2": 2.51, "asymmetry": 0.33}, "C5": {"Vzz_1e21_V_per_m2": -2.6, "asymmetry": 0.08}, "C6": {"Vzz_1e21_V_per_m2": -2.3, "asymmetry": 0.28}, "C7": {"Vzz_1e21_V_per_m2": -1.77, "asymmetry": 0.83}, "H1": {"Vzz_1e21_V_per_m2": 2.85, "asymmetry": 0.06, "isotope": "2H", "quadrupole_coupling_size_MHz": 0.197, "highest_NQR_line_MHz": 0.15}, "H2": {"Vzz_1e21_V_per_m2": 2.84, "asymmetry": 0.07, "isotope": "2H", "quadrupole_coupling_size_MHz": 0.196, "highest_NQR_line_MHz": 0.15}, "H3": {"Vzz_1e21_V_per_m2": 2.87, "asymmetry": 0.05, "isotope": "2H", "quadrupole_coupling_size_MHz": 0.198, "highest_NQR_line_MHz": 0.151}, "H4": {"Vzz_1e21_V_per_m2": 2.91, "asymmetry": 0.07, "isotope": "2H", "quadrupole_coupling_size_MHz": 0.201, "highest_NQR_line_MHz": 0.154}, "H5": {"Vzz_1e21_V_per_m2": 2.76, "asymmetry": 0.19, "isotope": "2H", "quadrupole_coupling_size_MHz": 0.191, "highest_NQR_line_MHz": 0.152}, "N": {"Vzz_1e21_V_per_m2": -5.37, "asymmetry": 0.5, "Vzz_axis": "at 90° to the line to its nearest atom, an H", "isotope": "14N", "quadrupole_coupling_size_MHz": 2.65, "highest_NQR_line_MHz": 2.32}, "Se": {"Vzz_1e21_V_per_m2": 51.5, "asymmetry": 0.44}, "S": {"Vzz_1e21_V_per_m2": 18.2, "asymmetry": 0.74, "isotope": "33S", "quadrupole_coupling_size_MHz": 30.6, "highest_NQR_line_MHz": 16.6}}}, "structure": {"cell": {"a": 8.046, "b": 6.012, "c": 15.555, "beta": 108.55}, "sites": [["C", "4e", 0.0042, 0.1464, 0.1248], ["C", "4e", 0.0542, 0.6892, 0.8282], ["C", "4e", 0.0956, 0.0411, 0.9092], ["C", "4e", 0.2148, 0.7098, 0.813], ["C", "4e", 0.2573, 0.0599, 0.8953], ["C", "4e", 0.3155, 0.6032, 0.3469], ["C", "4e", 0.479, 0.7186, 0.6021], ["H", "4e", 0.0264, 0.0438, 0.6968], ["H", "4e", 0.0477, 0.1699, 0.9441], ["H", "4e", 0.1307, 0.1652, 0.1147], ["H", "4e", 0.2597, 0.5846, 0.7755], ["H", "4e", 0.3585, 0.1402, 0.4637], ["N", "4e", 0.376, 0.2324, 0.9228], ["Se", "4e", 0.3012, 0.58, 0.0797], ["S", "4e", 0.4828, 0.0246, 0.1624]], "relaxed_in": "r²SCAN+rVV10", "starting_structure": "a measured one from the Crystallography Open Database"}, "ground_state": {"method": "r²SCAN+rVV10", "program": "dft", "energy_above_hull_meV_per_atom": 203, "magnetic_order": "none"}, "notes_on_the_results": {"notes": ["By Löwdin's projections, N's p orbital along the axis of Vzz holds 1.50 electrons, and the two across it 1.24 each on average. These counts move charge from anions to cations, so they compare only between sites with like neighbours, and to about 0.03 electron. In our tests such counts followed large changes of a gradient, but not always those of about 10%.", "Where the asymmetry is near 1, Vzz's sign and axis say little."]}, "run_times": {"this_property": ["r²SCAN+rVV10 single point with electric field gradients (60 atoms, 60 k-points): 32 s on 16 vCPUs (Intel Xeon).", "r²SCAN+rVV10 single point (60 atoms, 60 k-points): 26 s on 16 vCPUs (AMD EPYC).", "Together these used 15 vCPU-minutes."]}}